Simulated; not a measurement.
{"material": "amorphous Si₈₅Y₁₅ oxide", "nominal_atomic_percent": {"O": 65.81, "Si": 29.06, "Y": 5.13}, "how_its_cells_were_made": "The learned potential PET-MAD-S 1.6 cooled 6 melts of about 100 atoms (starting temperature 4100 to 4500 K) at 91 to 99 K/ps, with its pressure corrected to DFT's, to 45% of their starting temperature, and then to 300 K in a few ps. VASP, in r²SCAN+rVV10 without spin, then relaxed each glass's atoms and volume at 0 K. Springs kept the hot anions from pairing. So fast a quench leaves more disorder than a real glass has, and the composition may really crystallise or unmix.", "cell": "Number 5 of 6. One cell's values scatter about the glass's.", "atoms_in_the_cell": {"O": 67, "Si": 29, "Y": 6}, "structure": {"method": "A learned potential's quench, last relaxed in r²SCAN+rVV10 by our DFT code.", "cubic_cell_side_angstrom": 11.258, "positions_angstrom": {"O": [[5.54, 8.93, 8.46], [0.64, 2.86, 5.37], [3.05, 2.9, 4.46], [0.33, 6.73, 8.72], [1.28, 4.62, 3.47], [6.34, 8.97, 5.19], [1.08, 3.14, 0.41], [11.02, 4.55, 7.62], [3.52, 10.19, 9.56], [10.44, 8.71, 7.33], [8.47, 5.02, 1.05], [1.7, 4.69, 9.48], [0.76, 0.27, 6.04], [1.12, 2.08, 2.85], [8.87, 3.07, 7.79], [7.54, 4.53, 9.74], [8.67, 10.4, 10.93], [10.91, 0.98, 0.96], [10.1, 8.31, 9.95], [5.28, 3.63, 10.81], [7.56, 3.44, 5.74], [6.09, 3.0, 8.35], [10.64, 9.46, 0.98], [7.96, 9.09, 7.2], [3.9, 7.33, 6.88], [9.88, 5.97, 3.14], [8.31, 7.13, 5.29], [1.63, 8.75, 4.89], [8.05, 4.27, 3.45], [5.86, 10.48, 10.6], [10.21, 3.36, 9.93], [10.24, 3.39, 2.11], [9.67, 1.69, 5.72], [6.02, 6.68, 0.62], [9.01, 6.52, 8.39], [8.52, 7.77, 0.51], [5.52, 3.58, 4.12], [7.21, 1.16, 6.82], [4.06, 10.24, 6.21], [5.28, 0.42, 8.35], [5.61, 11.23, 4.28], [9.69, 8.51, 3.55], [7.43, 1.92, 10.37], [4.25, 4.77, 6.02], [6.14, 0.33, 1.75], [4.78, 2.18, 6.31], [6.36, 7.05, 6.98], [3.04, 6.62, 4.52], [6.5, 9.08, 1.52], [1.97, 5.62, 6.88], [0.06, 5.57, 0.32], [9.44, 11.13, 8.11], [2.53, 5.38, 0.66], [3.7, 7.51, 9.45], [1.58, 8.97, 8.53], [2.12, 8.64, 11.19], [1.59, 10.55, 1.73], [4.17, 9.02, 3.9], [9.5, 10.29, 5.51], [5.42, 5.95, 8.81], [2.37, 8.1, 2.41], [7.5, 7.1, 2.83], [7.39, 1.77, 3.63], [4.07, 9.94, 1.22], [8.06, 10.58, 3.32], [11.25, 2.0, 7.82], [10.66, 10.89, 3.21]], "Si": [[5.78, 1.65, 7.47], [9.42, 9.05, 11.21], [8.38, 2.21, 6.49], [6.57, 3.21, 9.99], [5.02, 9.9, 5.0], [1.51, 3.14, 4.04], [4.96, 7.4, 8.17], [10.24, 7.6, 8.49], [9.35, 9.92, 7.08], [5.64, 10.29, 0.92], [2.59, 9.36, 1.3], [9.18, 4.61, 2.37], [8.83, 7.16, 3.73], [7.08, 7.59, 1.34], [7.08, 3.25, 4.16], [6.79, 0.32, 3.24], [0.2, 2.44, 1.57], [7.26, 8.09, 6.15], [5.09, 10.31, 9.2], [2.67, 8.79, 9.64], [4.37, 3.33, 5.25], [1.03, 5.41, 8.15], [9.47, 10.09, 3.94], [11.25, 10.77, 1.71], [1.33, 4.65, 11.09], [3.29, 6.09, 6.06], [0.0, 1.62, 6.2], [10.41, 3.27, 8.36], [2.82, 8.18, 4.05]], "Y": [[1.96, 9.92, 6.65], [7.23, 5.15, 7.72], [4.55, 5.62, 10.83], [9.21, 0.94, 10.01], [9.32, 5.52, 10.51], [1.03, 6.22, 2.23]]}}, "density": {"method": "The volume that VASP's r²SCAN+rVV10 gave after the learned potential's quench.", "known_error": "It was 4% from the measured density (root mean square) in 45 oxide glasses and dense films.", "g_per_cm3": 2.82}, "thermal_conductivity": {"method": "Calculated by the harmonic theory of Allen and Feldman, in r²SCAN+rVV10 without spin, by our plane-wave PAW DFT code. That relaxed the cell's atoms again at its volume, to 0.003 eV/Å, and found its force constants by perturbation theory, at 500 eV and Γ. They were interpolated to 4×4×4 wavevectors, with the long-ranged forces of the Born charges. A mode's diffusivity sums its couplings to the others by the heat flux, and we gave that sum's delta function a Gaussian's standard deviation of 1.4 meV, which is four spacings of the lower half of the modes. The modes have Bose–Einstein statistics, and the structure is frozen at every temperature. Anharmonicity, the long free paths of sound waves, any electrons' heat and a film's interfaces are left out.", "known_error": "It usually reads low, and it failed its check on films. For about 55 bulk oxide glasses at room temperature, it gave a median 0.8 of the measured value, and 0.65 to 1.1 for eight in ten. About a quarter of those were measured as diffusivities, which we multiplied by our own heat capacities. For 19 oxide and nitride films the median was 0.8 too, but that range was 0.5 to 1.6, and it predicted the changes between one laboratory's films no better than assuming none. In–Zn and In–Ga–Zn oxides read 0.45 to 0.75, and no oxide of Hf or Zr could be checked. Other temperatures are nearly unchecked, and the cold values can be much lower still, as Si₃N₄'s was at 100 K.", "cautions": ["Some of these results are doubtful; see the notes after them."], "at_300_k_w_per_m_k": 0.852, "along_x_y_and_z_at_300_k_w_per_m_k": [0.86, 0.826, 0.869], "by_temperature_w_per_m_k": {"100 K": 0.439, "150 K": 0.598, "200 K": 0.709, "250 K": 0.79, "300 K": 0.852, "400 K": 0.937, "500 K": 0.991, "600 K": 1.03}, "notes_on_the_results": {"cautions": ["In this cell, some interpolated modes away from Γ are imaginary, and are left out."]}}, "dielectric_response": {"method": "Perturbation theory in r²SCAN+rVV10 by our DFT code, on a shifted 2×2×2 mesh, with the ions' part from the harmonic modes at Γ. One soft mode can dominate that part in a cell.", "known_error": "These weren't themselves checked against measurements. In 356 oxide cells both constants were a median 2% above those of a method in VASP, whose static constant erred by about 25% against measured oxides. That one was 1.6 to 1.8 times too high for five of nine films with much La or Zr, and only 0.4 to 0.6 of the four highest measured constants, those of Nb₂O₅, SrTa₂O₆, LaLuO₃ and a bismuth borate.", "electronic_dielectric_constant": 2.47, "static_dielectric_constant": 6.67, "mean_born_charges_e": {"O": -1.73, "Si": 3.28, "Y": 3.49}}, "run_times": ["r²SCAN+rVV10 relaxation, perturbation theory with a field and Allen–Feldman sums in our DFT code (102 atoms): 488 s on 16 vCPUs (AMD EPYC)."]}